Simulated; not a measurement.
{"formula": "La3Pt3Al8", "space_group": "C2/m", "property": "electric field gradients and quadrupole couplings", "method": {"name": "r²SCAN", "program": "dft", "known_error": "These runs use's own PAW data, which differ from the ground state's."}, "notes": ["The gradients are for atoms at rest. Vzz is the tensor's principal value of largest size. A coupling is the size of eQVzz/h, for the isotope's tabulated quadrupole moment Q (Stone, IAEA, INDC(NDS)-0833, 2021). A site's number counts its element's sites in the structure's order.", "Spin–orbit coupling is left out, which can move the gradients at and beside Pt. In our tests it moved some heavy elements' by next to nothing, and Bi's in Bi₂Se₃ by over half."], "caution": "Some of these results are doubtful; see the notes after them.", "structure": {"cell": {"a": 16.174, "b": 4.522, "c": 9.097, "beta": 123.71}, "sites": [["La", "2a", 0, 0, 0], ["La", "4i", 0.2855, 0, 0.302], ["Pt", "2c", 0, 0, 0.5], ["Pt", "4i", 0.3504, 0, 0.9996], ["Al", "4i", 0.1303, 0, 0.4229], ["Al", "4i", 0.1545, 0, 0.8692], ["Al", "4i", 0.3489, 0, 0.7165], ["Al", "4i", 0.4913, 0, 0.324]], "relaxed_in": "r²SCAN", "starting_structure": "a calculated one from the Alexandria database"}, "values": {"sites": {"La1": {"Vzz_1e21_V_per_m2": 15.5, "asymmetry": 0.63, "isotope": "139La", "quadrupole_coupling_size_MHz": 77.4, "highest_NQR_line_MHz": 15.9}, "La2": {"Vzz_1e21_V_per_m2": 4.09, "asymmetry": 0.12, "isotope": "139La", "quadrupole_coupling_size_MHz": 20.4, "highest_NQR_line_MHz": 4.36}, "Pt1": {"Vzz_1e21_V_per_m2": 7.61, "asymmetry": 0.52, "Vzz_axis": "at 63° to its shortest bond (to Al)"}, "Pt2": {"Vzz_1e21_V_per_m2": 13.7, "asymmetry": 0.73, "Vzz_axis": "towards a neighbouring Al"}, "Al1": {"Vzz_1e21_V_per_m2": -2.27, "asymmetry": 0.24, "isotope": "27Al", "quadrupole_coupling_size_MHz": 8.05, "highest_NQR_line_MHz": 2.39}, "Al2": {"Vzz_1e21_V_per_m2": 1.76, "asymmetry": 0.84, "isotope": "27Al", "quadrupole_coupling_size_MHz": 6.25, "highest_NQR_line_MHz": 1.7}, "Al3": {"Vzz_1e21_V_per_m2": 1.92, "asymmetry": 0.86, "isotope": "27Al", "quadrupole_coupling_size_MHz": 6.79, "highest_NQR_line_MHz": 1.84}, "Al4": {"Vzz_1e21_V_per_m2": -1.81, "asymmetry": 0.21, "isotope": "27Al", "quadrupole_coupling_size_MHz": 6.41, "highest_NQR_line_MHz": 1.91}}}, "ground_state": {"method": "r²SCAN", "program": "dft", "energy_above_hull_meV_per_atom": 90, "magnetic_order": "none"}, "notes_on_the_results": {"notes": ["By Löwdin's projections in the DFT code, Pt1's d orbitals hold 8.99 electrons, and dxy + dx²−y² − (dxz + dyz)/2 − dz² is 0.00, with z along the axis of Vzz; Pt2's d orbitals hold 8.99 electrons, and dxy + dx²−y² − (dxz + dyz)/2 − dz² is −0.04, with z along the axis of Vzz. These counts move charge from anions to cations, so they compare only between sites with like neighbours, and to about 0.03 electron. A positive imbalance makes Vzz more positive, but uneven p orbitals, which aren't counted, often outweigh it.", "The gradient at Pt1 and Pt2 is what is left of large parts that cancel.", "At La1, La2, Al1, Al2, Al3 and Al4, a coarser mesh of k-points may change the gradient by up to a quarter, or by 0.04 × 10²¹ V/m² where it is small.", "We haven't compared a gradient at Pt1 and Pt2 with measurement, so the known error doesn't cover it.", "Where the asymmetry is near 1, Vzz's sign and axis say little."]}, "run_times": {"this_property": ["r²SCAN single point with electric field gradients (14 atoms, 675 k-points): 1.9 min on 4 vCPUs (Intel Xeon).", "r²SCAN single point with electric field gradients on a coarser k-mesh as a check (14 atoms, 324 k-points): 56 s on 4 vCPUs (Intel Xeon).", "r²SCAN single point (14 atoms, 324 k-points): 17 s on 16 vCPUs (AMD EPYC).", "Together these used 16 vCPU-minutes."]}}